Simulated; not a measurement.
{"material": "Au(001) on VC(001) (rock salt structure)", "family": "metal films on conducting carbides and nitrides", "design": {"metal": "Au(001)", "substrate": "VC(001)"}, "interface": "Au(001) on VC(001) (rock salt structure)", "metal_structure": "fcc", "model": "A clean film on a clean face, at 0 K. It is strained to a common cell with at least six of its atoms to a layer, and never to a smaller one or a multiple of that, even where the two lattices match, so it usually meets the face at many different sites. The work of adhesion is the work to part them, or twice the metal's surface energy if that is less. The contact angle follows from it by the Young–Dupré equation.", "method": "r²SCAN+rVV10 with PAW at 450 eV, in the DFT code. The learned potential PET-MAD searched for the face's reconstruction and the film's placing, and DFT relaxed the lowest that it found, with the ceramic's lower half held and the film's outer layers rigid. There is no dipole correction. Each material's crystal and surface energy, and an insulator's band edges, were calculated once beforehand, and aren't among this design's timed runs.", "check_against_measurements": {"summary": "The work of adhesion was compared with published wetting, mostly read at second hand (Samsonov 1980, Xiao 1996, Nicholas 1998, Frage 2002, and others). Nearly all is of liquid drops, whose works were divided by 0.78, the median ratio of the liquids' measured tensions to the calculated surface energies. Only six pairs on these crystals were scored, too few for a verdict. Changes between Ag, Cu, Co and Ni on TiN were 0.89 J/m² off, against 1.68 for predicting none. The one change of substrate was 2.7 J/m² off, against a single doubtful angle for Co on ZrN, so the least change is supported only for a change of metal. On TiN and TiC, Ag, Cu, Co and Sn came out 0.5 to 1.2 J/m² too high. Pairs that reacted in the laboratory or were disputed were left out, though some are allowed here, such as Co on TiC. The angle was not scored, and the height is unchecked. Those six are all on the rock salt structure. Two that were found later, Cu on Mo₂C and Ag on Ti₂SnC, were missed by 0.1 and 0.2 J/m². The second was calculated to wet fully, so its value is just twice silver's surface energy. The other structures are unchecked, as are films of Sb, Bi and compounds.", "properties": {"work of adhesion": {"bar": "missed, with an error in a change of 1.30 J/m² where at most 0.45 was allowed, on 4 independent changes where 8 were needed", "least_change_taken_as_resolved": "1.5 J/m²"}}}, "work_of_adhesion_J_per_m2": 1.86, "work_to_part_J_per_m2": 1.86, "work_to_part_before_sides_relax_J_per_m2": 1.98, "work_to_part_by_PET_MAD_J_per_m2": 1.06, "contact_angle_degrees": 71, "metal_surface_energy_J_per_m2": 1.39, "ceramic_surface_energy_mean_of_both_faces_J_per_m2": 1.71, "first_layer_above_highest_ceramic_atom_angstrom": 2.27, "first_layer_to_nearest_ceramic_atom": {"Au–C": {"least_angstrom": 2.24, "mean_angstrom": 2.53}, "Au–V": {"least_angstrom": 2.73, "mean_angstrom": 2.79}}, "area_angstrom2": 94.2, "film_principal_strains": [0.0562, -0.0356], "angle_as_laid_between_film_shortest_in_plane_bond_and_face_shortest_repeat_degrees": 37.9, "k_mesh": [4, 2, 1], "structure_relaxed_by_PET_MAD": {"cell_angstrom": [[2.926, 5.852, 0.0], [-11.705, 8.779, 0.0], [0.0, 0.0, 25.882]], "elements": ["C", "C", "C", "C", "C", "C", "C", "C", "C", "C", "C", "V", "V", "V", "V", "V", "V", "V", "V", "V", "V", "V", "C", "C", "C", "C", "C", "C", "C", "C", "C", "C", "C", "V", "V", "V", "V", "V", "V", "V", "V", "V", "V", "V", "C", "C", "C", "C", "C", "C", "C", "C", "C", "C", "C", "V", "V", "V", "V", "V", "V", "V", "V", "V", "V", "V", "C", "C", "C", "C", "C", "C", "C", "C", "C", "C", "C", "V", "V", "V", "V", "V", "V", "V", "V", "V", "V", "V", "Au", "Au", "Au", "Au", "Au", "Au", "Au", "Au", "Au", "Au", "Au", "Au", "Au", "Au", "Au", "Au", "Au", "Au", "Au", "Au", "Au", "Au", "Au", "Au", "Au", "Au", "Au", "Au", "Au", "Au", "Au", "Au", "Au", "Au", "Au", "Au", "Au", "Au", "Au", "Au", "Au", "Au", "Au", "Au"], "positions_angstrom": [[-7.316, 10.241, 5.5], [-7.316, 13.168, 5.5], [-4.39, 7.315, 5.5], [-4.39, 10.241, 5.5], [-7.316, 7.315, 5.5], [-1.464, 4.389, 5.5], [-1.464, 7.315, 5.5], [-4.39, 4.389, 5.5], [-10.242, 10.241, 5.5], [1.462, 4.389, 5.5], [-1.464, 1.463, 5.5], [-8.779, 8.778, 5.676], [-8.779, 11.704, 5.676], [-5.853, 5.852, 5.676], [-5.853, 8.778, 5.676], [-5.853, 11.704, 5.676], [-2.927, 2.926, 5.676], [-2.927, 5.852, 5.676], [-2.927, 8.778, 5.676], [2.926, 5.852, 5.676], [-0.0, 2.926, 5.676], [-0.0, 5.852, 5.676], [-8.779, 8.779, 7.616], [-8.779, 11.705, 7.616], [-5.852, 5.852, 7.616], [-5.852, 8.779, 7.616], [-5.852, 11.705, 7.616], [-2.926, 2.926, 7.616], [-2.926, 5.852, 7.616], [-2.926, 8.779, 7.616], [-0.0, 0.0, 7.616], [-0.0, 2.926, 7.616], [0.0, 5.852, 7.616], [-7.316, 10.242, 7.616], [-7.316, 13.168, 7.616], [-4.389, 7.316, 7.616], [-4.389, 10.242, 7.616], [-7.316, 7.316, 7.616], [-1.463, 4.389, 7.616], [-1.463, 7.316, 7.616], [-4.389, 4.389, 7.616], [-10.242, 10.242, 7.616], [1.463, 4.389, 7.616], [-1.463, 1.463, 7.616], [-7.314, 10.239, 9.682], [-7.32, 13.17, 9.68], [-4.384, 7.315, 9.69], [-4.388, 10.243, 9.676], [-7.313, 7.316, 9.664], [-1.463, 4.386, 9.662], [-1.463, 7.311, 9.678], [-4.393, 4.388, 9.688], [-10.241, 10.238, 9.704], [1.469, 4.383, 9.679], [-1.463, 1.462, 9.683], [-8.78, 8.786, 9.665], [-8.784, 11.699, 9.67], [-5.842, 5.857, 9.668], [-5.852, 8.772, 9.656], [-5.855, 11.714, 9.65], [-2.926, 2.936, 9.655], [-2.937, 5.848, 9.666], [-2.927, 8.781, 9.663], [0.003, 0.005, 9.674], [0.001, 2.917, 9.666], [0.004, 5.847, 9.651], [-8.771, 8.767, 11.882], [-8.762, 11.703, 11.878], [-5.86, 5.856, 11.863], [-5.848, 8.79, 11.831], [-5.845, 11.709, 11.72], [-2.928, 2.917, 11.806], [-2.916, 5.847, 11.868], [-2.924, 8.778, 11.798], [2.911, 5.849, 11.881], [-0.008, 2.934, 11.878], [-0.005, 5.847, 11.725], [-7.291, 10.255, 11.639], [-7.292, 13.164, 11.629], [-4.38, 7.339, 11.651], [-4.406, 10.242, 11.632], [-7.316, 7.303, 11.606], [-1.462, 4.398, 11.602], [-1.444, 7.316, 11.636], [-4.394, 4.364, 11.645], [-10.24, 10.239, 11.668], [1.442, 4.386, 11.627], [-1.492, 1.45, 11.642], [-3.465, 11.831, 14.013], [-5.542, 13.972, 14.026], [-7.291, 16.081, 14.505], [-9.083, 18.158, 14.024], [-11.131, 20.294, 14.017], [-12.829, 22.495, 14.395], [-3.019, 15.722, 14.147], [-5.054, 17.78, 14.056], [-9.516, 14.372, 14.043], [-11.583, 16.364, 14.197], [-13.458, 18.398, 14.377], [-3.868, 9.877, 16.322], [-5.693, 11.958, 16.045], [-7.559, 13.982, 16.288], [-9.483, 16.177, 16.303], [-11.197, 18.388, 16.22], [-13.146, 20.446, 16.302], [-3.39, 13.729, 16.222], [-5.088, 15.945, 16.298], [-7.003, 18.155, 16.289], [-8.894, 20.144, 16.073], [-10.716, 22.251, 16.33], [-3.559, 11.805, 18.332], [-5.421, 13.933, 18.332], [-7.283, 16.061, 18.332], [-9.145, 18.189, 18.332], [-11.007, 20.317, 18.332], [-12.869, 22.446, 18.332], [-3.027, 15.795, 18.332], [-4.889, 17.923, 18.332], [-9.677, 14.199, 18.332], [-11.539, 16.327, 18.332], [-13.401, 18.455, 18.332], [-3.825, 9.81, 20.382], [-5.687, 11.938, 20.382], [-7.549, 14.066, 20.382], [-9.411, 16.194, 20.382], [-11.273, 18.322, 20.382], [-13.135, 20.45, 20.382], [-3.293, 13.8, 20.382], [-5.155, 15.928, 20.382], [-7.017, 18.056, 20.382], [-8.879, 20.184, 20.382], [-10.741, 22.312, 20.382]]}, "structure_relaxed_by_DFT": {"cell_angstrom": [[2.926, 5.852, 0.0], [-11.705, 8.779, 0.0], [0.0, 0.0, 25.882]], "elements": ["C", "C", "C", "C", "C", "C", "C", "C", "C", "C", "C", "V", "V", "V", "V", "V", "V", "V", "V", "V", "V", "V", "C", "C", "C", "C", "C", "C", "C", "C", "C", "C", "C", "V", "V", "V", "V", "V", "V", "V", "V", "V", "V", "V", "C", "C", "C", "C", "C", "C", "C", "C", "C", "C", "C", "V", "V", "V", "V", "V", "V", "V", "V", "V", "V", "V", "C", "C", "C", "C", "C", "C", "C", "C", "C", "C", "C", "V", "V", "V", "V", "V", "V", "V", "V", "V", "V", "V", "Au", "Au", "Au", "Au", "Au", "Au", "Au", "Au", "Au", "Au", "Au", "Au", "Au", "Au", "Au", "Au", "Au", "Au", "Au", "Au", "Au", "Au", "Au", "Au", "Au", "Au", "Au", "Au", "Au", "Au", "Au", "Au", "Au", "Au", "Au", "Au", "Au", "Au", "Au", "Au", "Au", "Au", "Au", "Au"], "positions_angstrom": [[-7.316, 10.241, 5.5], [-7.316, 13.168, 5.5], [-4.39, 7.315, 5.5], [-4.39, 10.241, 5.5], [-7.316, 7.315, 5.5], [-1.464, 4.389, 5.5], [-1.464, 7.315, 5.5], [-4.39, 4.389, 5.5], [-10.242, 10.241, 5.5], [1.462, 4.389, 5.5], [-1.464, 1.463, 5.5], [-8.779, 8.778, 5.676], [-8.779, 11.704, 5.676], [-5.853, 5.852, 5.676], [-5.853, 8.778, 5.676], [-5.853, 11.704, 5.676], [-2.927, 2.926, 5.676], [-2.927, 5.852, 5.676], [-2.927, 8.778, 5.676], [2.926, 5.852, 5.676], [-0.0, 2.926, 5.676], [-0.0, 5.852, 5.676], [-8.779, 8.779, 7.616], [-8.779, 11.705, 7.616], [-5.852, 5.852, 7.616], [-5.852, 8.779, 7.616], [-5.852, 11.705, 7.616], [-2.926, 2.926, 7.616], [-2.926, 5.852, 7.616], [-2.926, 8.779, 7.616], [0.0, 0.0, 7.616], [0.0, 2.926, 7.616], [0.0, 5.852, 7.616], [-7.316, 10.242, 7.616], [-7.316, 13.168, 7.616], [-4.389, 7.316, 7.616], [-4.389, 10.242, 7.616], [-7.316, 7.316, 7.616], [-1.463, 4.389, 7.616], [-1.463, 7.316, 7.616], [-4.389, 4.389, 7.616], [-10.242, 10.242, 7.616], [1.463, 4.389, 7.616], [-1.463, 1.463, 7.616], [-7.315, 10.244, 9.704], [-7.317, 13.171, 9.702], [-4.386, 7.317, 9.702], [-4.387, 10.244, 9.706], [-7.312, 7.318, 9.692], [-1.465, 4.387, 9.691], [-1.464, 7.313, 9.707], [-4.391, 4.388, 9.701], [-10.241, 10.241, 9.706], [1.465, 4.385, 9.701], [-1.462, 1.46, 9.704], [-8.778, 8.791, 9.622], [-8.788, 11.699, 9.627], [-5.839, 5.854, 9.62], [-5.853, 8.77, 9.63], [-5.85, 11.71, 9.64], [-2.924, 2.934, 9.632], [-2.937, 5.85, 9.619], [-2.926, 8.779, 9.636], [0.011, 0.005, 9.632], [0.001, 2.912, 9.62], [-0.001, 5.846, 9.64], [-8.774, 8.77, 11.85], [-8.766, 11.704, 11.837], [-5.857, 5.858, 11.84], [-5.848, 8.791, 11.807], [-5.847, 11.71, 11.699], [-2.927, 2.914, 11.796], [-2.919, 5.845, 11.842], [-2.924, 8.778, 11.785], [2.915, 5.851, 11.838], [-0.003, 2.933, 11.85], [-0.003, 5.846, 11.702], [-7.31, 10.256, 11.642], [-7.296, 13.174, 11.635], [-4.386, 7.329, 11.644], [-4.396, 10.242, 11.644], [-7.306, 7.316, 11.628], [-1.469, 4.387, 11.627], [-1.455, 7.315, 11.646], [-4.388, 4.375, 11.642], [-10.239, 10.241, 11.654], [1.445, 4.38, 11.633], [-1.469, 1.448, 11.643], [-3.504, 11.838, 13.998], [-5.566, 13.964, 14.018], [-7.305, 16.079, 14.388], [-9.061, 18.182, 14.014], [-11.117, 20.307, 14.001], [-12.834, 22.479, 14.313], [-3.029, 15.697, 14.074], [-5.051, 17.796, 14.037], [-9.552, 14.36, 14.034], [-11.595, 16.423, 14.088], [-13.492, 18.432, 14.302], [-3.893, 9.866, 16.216], [-5.718, 11.942, 15.996], [-7.577, 13.993, 16.181], [-9.496, 16.197, 16.192], [-11.207, 18.398, 16.117], [-13.16, 20.453, 16.206], [-3.408, 13.736, 16.121], [-5.112, 15.943, 16.19], [-7.029, 18.152, 16.18], [-8.899, 20.188, 16.006], [-10.721, 22.274, 16.219], [-3.58, 11.811, 18.181], [-5.442, 13.939, 18.181], [-7.304, 16.067, 18.181], [-9.166, 18.196, 18.181], [-11.028, 20.324, 18.181], [-12.89, 22.452, 18.181], [-3.048, 15.801, 18.181], [-4.91, 17.93, 18.181], [-9.698, 14.205, 18.181], [-11.56, 16.333, 18.181], [-13.422, 18.462, 18.181], [-3.846, 9.816, 20.231], [-5.708, 11.944, 20.231], [-7.57, 14.072, 20.231], [-9.432, 16.2, 20.231], [-11.294, 18.328, 20.231], [-13.156, 20.457, 20.231], [-3.314, 13.806, 20.231], [-5.176, 15.934, 20.231], [-7.038, 18.062, 20.231], [-8.9, 20.191, 20.231], [-10.762, 22.319, 20.231]]}, "run_times": ["search of a film's placings with PET-MAD (132 atoms): 64 s on 16 vCPUs (Intel Xeon).", "r²SCAN+rVV10 relaxation of a slab, 5 runs (44 to 132 atoms): 69 to 577 s each on 16 vCPUs (AMD EPYC, Intel Xeon)."]}